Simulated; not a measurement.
{"formula": "V2GeN", "space_group": "P6_3/mmc", "property": "orbital make-up of the electronic states", "method": {"name": "r²SCAN, with Löwdin's projections of the states", "program": "our DFT code", "known_error": "In our tests on 61 crystals, our DFT code and VASP agreed within 0.05 eV on a centre and 1 point on a share nine times in ten, but another choice of orbitals often changes a share by 10 to 60% of itself, and typically moves a centre by 0.1 eV, or by 0.3 for an early metal's d and 0.7 for a metal's p."}, "notes": ["Our DFT code projects the states on free atoms' orbitals, made orthogonal by Löwdin's method, and our own script averages over energy, so counts and shares are approximate.", "A shell's centre is the mean energy of the middle 80% of its filled states, over all its element's atoms, and its marks are the means around their 10% and 90% points. Its count includes its share of the bonds, so a formally empty shell has one too.", "What a shell has below the lowest energy that is counted, as in the 2s bands of N, O and F, is left out, so its count can be short.", "Energies are from the Fermi level, and states are counted down to −12 eV, or −17 for Ge 4s. A shell may have gaps between its marks, so its centre is a mean and needn't be a level. Weight in a distant band can pull a mark far out, and the centre too.", "Densities of states are of both spins, and are converged to about 5%, except beside narrow peaks and in dips. Those at the Fermi level are averaged over about 0.1 eV, so beside a steep edge they take in its tail.", "The rest of the states lies in shells that aren't named, such as most elements' outer s, or in no orbital, as between the atoms. Most metals' empty p shells aren't projected on, so their neighbours' counts and shares take in part of that weight.", "The remaining notes are on the crystal's structure and ground state.", "r²SCAN can give a metal moments that are too large, or that the real one lacks, and can choose the wrong order."], "structure": {"cell": {"a": 3.001, "c": 12.208}, "sites": [["V", "4f", "1/3", "2/3", 0.5852], ["Ge", "2c", "1/3", "2/3", 0.25], ["N", "2a", 0, 0, 0]], "relaxed_in": "r²SCAN", "starting_structure": "a calculated one, made by putting other elements into a structure from the Materials Project or the Crystallography Open Database and relaxing it with the learned potential PET-OMat"}, "values": {"filled_shells": {"V 3d": {"electrons_per_atom": 3.8, "centre_eV": -2.69, "lower_mark_eV": -6.6, "upper_mark_eV": -0.5}, "Ge 4s": {"electrons_per_atom": 1.5, "centre_eV": -9.19, "lower_mark_eV": -11.9, "upper_mark_eV": -5.0}, "Ge 4p": {"electrons_per_atom": 2.9, "centre_eV": -3.86, "lower_mark_eV": -8.4, "upper_mark_eV": -1.5}, "N 2p": {"electrons_per_atom": 4.1, "centre_eV": -6.36, "lower_mark_eV": -7.5, "upper_mark_eV": -4.8}}, "states_at_the_fermi_level_per_eV_per_atom": 0.42, "mean_states_per_eV_per_atom_in_ranges_from_the_fermi_level": {"−1.5 to 0 eV": 0.56, "−0.3 to 0 eV": 0.45, "0 to 0.3 eV": 0.82, "0 to 1.5 eV": 0.78}, "shares_at_the_fermi_level_percent": {"V 3d": 86, "Ge 4p": 7, "N 2p": 3, "Ge 4s": 1, "the rest": 3}, "states_at_the_fermi_level_per_eV_per_atom_of_its_element": {"V 3d": 0.72, "Ge 4s": 0.012, "Ge 4p": 0.12, "N 2p": 0.056}}, "ground_state": {"method": "r²SCAN", "program": "our DFT code", "energy_above_hull_meV_per_atom": 48, "magnetic_order": "antiferromagnetic"}, "notes_on_the_results": {"notes": ["Within 1.5 eV of the Fermi level the density of states, per eV and atom and averaged over about 0.1 eV, is highest (1.39) at the upper end of that range. Within 1.5 eV of the Fermi level it is lowest (0.28) at the lower end of that range."]}, "run_times": {"this_property": ["Our DFT code, r²SCAN single point with density of states (8 atoms, 588 k-points, 3,750-point k-mesh for the density of states, spin-polarised): 34 s on 16 vCPUs (AMD EPYC)."]}}